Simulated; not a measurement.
{"formula": "Ag2CdSiTe4", "space_group": "I-42m", "property": "piezoelectric response", "method": {"name": "r²SCAN+rVV10, from the Berry phases and stresses of strained cells, the Born charges and the vibrations at Γ, at 0 K, with the response to a field in r²SCAN", "program": "dft", "known_error": "In our tests of r²SCAN on three crystals like wurtzite, d₃₃ was 2 to 20% from the measured one, and a soft crystal's coefficients, or those whose electrons' and atoms' parts largely cancel, can be much further off."}, "notes": ["The coefficients are the independent ones of one domain, in Voigt's notation, with x along a and y in the plane of a and b. e is for a held strain, and d for a free crystal.", "The values leave out spin–orbit coupling.", "The remaining notes are on the crystal's structure and ground state.", "r²SCAN+rVV10 puts Cu's and Ag's filled d levels too high, so such a compound's gap is typically 0.6 to 1.1 eV too narrow, and can close.", "With spin–orbit coupling a gap in r²SCAN+rVV10 is usually too narrow, so it needn't be nearer the real one than the gap without."], "caution": "Some of these results are doubtful; see the notes after them.", "values": {"largest_longitudinal_e_C_per_m2": null, "largest_longitudinal_d_pC_per_N": null, "largest_shear_d_pC_per_N": null, "size_of_hydrostatic_d_pC_per_N": null, "largest_longitudinal_g_mV_m_per_N": null, "largest_thickness_coupling_k2_percent": null, "largest_shear_thickness_coupling_k2_percent": null, "largest_clamped_film_e31f_C_per_m2": null, "largest_harvesting_figure_GPa": null, "e_C_per_m2": null, "d_pC_per_N": null}, "structure": {"cell": {"a": 6.272, "c": 12.604}, "sites": [["Ag", "4d", 0, 0.5, 0.25], ["Cd", "2a", 0, 0, 0], ["Si", "2b", 0, 0, 0.5], ["Te", "8i", 0.2276, 0.2276, 0.3785]], "relaxed_in": "r²SCAN+rVV10", "starting_structure": "a calculated one, made by putting other elements into a structure from the Materials Project or the Crystallography Open Database and relaxing it with the learned potential PET-OMat"}, "ground_state": {"method": "r²SCAN+rVV10", "program": "dft", "energy_above_hull_meV_per_atom": 13, "magnetic_order": "none"}, "notes_on_the_results": {"notes": ["The numbers that follow are only as calculated, and are too unsure to count as results. The response to a field didn't converge with the k-points. The DFT code puts the error of ε∞ at 0.63.", "Piezoelectric stress coefficients, with x along a and y in the plane of a and b: e₁₄ = −0.10 and e₃₆ = −0.08 C/m². Strain coefficients, for a free crystal, as calculated but too unsure to count: d₁₄ = −5.6 and d₃₆ = −4.1 pC/N.", "Elastic constants, with the atoms free and no field: C₁₁ = 60.1, C₁₂ = 42.5, C₁₃ = 42.1, C₃₃ = 59.2, C₄₄ = 18.2 and C₆₆ = 20.0 GPa.", "The longitudinal e is largest in size along (x, y, z) = (0.58, 0.58, 0.58), at −0.11 C/m². Of that, +0.63 comes from the electrons with the atoms held, and −0.74 from the atoms' shifts.", "A plate's most nearly longitudinal thickness vibration has a coupling k² of up to 0.2%, with the plate's normal along (x, y, z) = (0.57, 0.57, 0.59). Along it, the static permittivity with the cell held is 11.7, and the stiffness against stretching is 73 GPa. A shear thickness vibration's k² is up to 0.5%, with the normal along the lattice's [110].", "In a film that its substrate holds in the plane, the transverse coefficient e₃₁,f, which is the charge on its faces for a stretch in the plane, is up to 0.12 C/m² in size, with the film's normal along (x, y, z) = (0.58, 0.58, 0.58). The harvesting figure e₃₁,f²/ε is up to 0.1 GPa, with the normal along (x, y, z) = (0.57, 0.57, 0.58), where the film's relative permittivity is 11.7.", "In size, the largest longitudinal d is 3.0 pC/N, along (x, y, z) = (0.58, 0.58, 0.58). The largest voltage coefficient g of a plate with electrodes on its faces, which is d over the free crystal's permittivity, both along its normal, is 28.4 mV m/N, along (x, y, z) = (0.57, 0.57, 0.59). The largest shear coefficient of any cut is 5.6 pC/N in size, with the field along a, and the shear in the plane normal to the field. The crystal isn't polar, so an equal pressure on all sides gives no polarisation.", "The electrons' and the atoms' parts largely cancel, so e and the figures that follow from it are rough."]}, "run_times": {"this_property": ["r²SCAN+rVV10 finite-difference Γ-point phonons with their ground state (8 atoms, 147 k-points): 2.4 min on 16 vCPUs (AMD EPYC).", "r²SCAN DFPT permittivity and Born charges with their ground state, 2 runs (8 atoms): 5.6 min (147 k-points, 320-point k-mesh for the field's response in a reduced basis) and 11 min (600 k-points, 600-point k-mesh for the field's response in a reduced basis) on 16 vCPUs (Intel Xeon).", "r²SCAN+rVV10 single point with Berry-phase polarisation, 5 runs (8 atoms, 8×8×8 k-mesh): 64 to 92 s each on 16 vCPUs, summing to 6.5 min.", "Together these used 6.8 vCPU-hours."]}}